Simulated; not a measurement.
{"formula": "BaMg(SeO4)2", "space_group": "R-3", "property": "effective masses", "method": {"name": "r²SCAN without spin–orbit coupling or phonons, as the bare bands' conductivity masses, averaged over each edge's carriers at 300 K", "program": "The DFT code and BoltzTraP2 26.3.1", "known_error": "We have no test on bands as narrow as its holes', whose masses depend strongly on the functional, and whose real carriers often hop as small polarons, while in our tests the electrons' masses of 12 semiconductors were 8% off HSE06's."}, "notes": ["A carrier's mass is the harmonic mean over directions.", "The distance to the next band is the least at one k-point, among the states within 0.1 eV of the edge.", "Coordinates of k are in the reciprocal axes of the conventional cell.", "The remaining notes are on the crystal's structure and ground state.", "The gap in r²SCAN is typically 20 to 30% too narrow, by our tests."], "structure": {"cell": {"a": 5.044, "c": 22.519}, "sites": [["Ba", "3a", 0, 0, 0], ["Mg", "3b", 0, 0, 0.5], ["Se", "6c", 0, 0, 0.2417], ["O", "6c", 0, 0, 0.3151], ["O", "18f", 0.0129, 0.3612, 0.8882]], "relaxed_in": "r²SCAN", "starting_structure": "a calculated one from the Alexandria database"}, "values": {"electron_mass_mₑ": 0.57, "electron_masses_by_direction_mₑ": {"in the ab plane": 0.53, "along c": 0.65}, "electron_density_of_states_mass_mₑ": 0.56, "effective_density_of_conduction_states_at_300_K_per_cm3": 1e+19, "conduction_bottom_at": "Γ", "distance_to_the_next_conduction_band_eV": 1.11, "hole_mass_mₑ": 5.6, "hole_masses_by_direction_mₑ": {"in the ab plane": 4.1, "along c": 22}, "hole_density_of_states_mass_mₑ": 9.3, "effective_density_of_valence_states_at_300_K_per_cm3": 7.1e+20, "valence_top_at": "zone-boundary point k = (0, 0, 1.5)", "distance_to_the_next_valence_band_eV": 0.0}, "ground_state": {"method": "r²SCAN", "program": "dft", "energy_above_hull_meV_per_atom": 18, "magnetic_order": "none"}, "notes_on_the_results": {"notes": ["Two bands meet at the valence top."]}, "run_times": {"this_property": ["r²SCAN single point with band energies (12 atoms, 64 k-points, bands at 56 k-points): 13 s on 4 vCPUs (AMD EPYC).", "r²SCAN single point with band energies, 4 runs (12 atoms, 64 k-points): from 8 s (bands at 125 k-points) to 15 s (bands at 320 k-points) on 16 vCPUs (AMD EPYC), summing to 45 s.", "BoltzTraP2, band interpolation and Boltzmann transport (12 atoms, 7 bands, 433 irreducible k-points): 8 s on 4 vCPUs (Intel Xeon).", "Together these used 13 vCPU-minutes."]}}